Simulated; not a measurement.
{"formula": "BaCa6O(AsO4)4", "space_group": "R-3m", "property": "relaxed structure and formation energy", "method": {"name": "r²SCAN", "program": "dft", "known_error": "On oxides and halides in our tests, it missed measured formation enthalpies by 0.07 eV per atom and volumes by 1% on average. Its competing phases and elements may have used one too. Put on one zero, their energies agreed within 0.13 meV per atom in nine of ten, but about one magnetic run in fifty ended in another state."}, "notes": ["The hull is built from a list of measured and predicted phases of these elements, in the same method. Most of those were relaxed by a learned potential and then loosely by DFT, which in a few left the potential's cell as it was.", "A label such as As1 counts that element's sites, in the structure's order.", "The formation energy is relative to bcc Ba, fcc Ca, black As (not its usual form) and O₂ molecules.", "Our list of phases has no other structure of this formula, so none was compared.", "The gap in r²SCAN is typically 20 to 30% too narrow, by our tests."], "caution": "Some of these results are doubtful; see the notes after them.", "structure": {"cell": {"a": 7.249, "c": 25.952}, "sites": [["Ba", "3a", 0, 0, 0], ["Ca", "18h", 0.1535, 0.8465, 0.4373], ["As", "6c", 0, 0, 0.1343], ["As", "6c", 0, 0, 0.3171], ["O", "3b", 0, 0, 0.5], ["O", "6c", 0, 0, 0.1995], ["O", "6c", 0, 0, 0.383], ["O", "18h", 0.1252, 0.8748, 0.707], ["O", "18h", 0.1277, 0.8723, 0.116]], "relaxed_in": "r²SCAN", "before_relaxation": {"source": "a guess, made by putting other elements into another crystal's structure, and relaxing or resizing it with learned potentials", "space_group": "R-3m", "cell": {"a": 7.251, "c": 25.986}, "sites": [["Ba", "3a", 0, 0, 0], ["Ca", "18h", 0.1537, 0.8463, 0.4373], ["As", "6c", 0, 0, 0.1338], ["As", "6c", 0, 0, 0.3173], ["O", "3b", 0, 0, 0.5], ["O", "6c", 0, 0, 0.199], ["O", "6c", 0, 0, 0.3831], ["O", "18h", 0.1251, 0.8749, 0.707], ["O", "18h", 0.1278, 0.8722, 0.1153]]}}, "values": {"formation_energy_eV_per_atom": -2.561, "energy_above_hull_meV_per_atom": 0, "cohesive_energy_eV_per_atom": 5.21, "band_gap_eV": 3.5, "gap_is_direct": true, "least_direct_gap_eV": 3.5, "density_g_per_cm3": 4.0, "volume_Å3_per_atom": 14.06, "magnetic_order": "none", "dimensions_of_bonding": 3, "is_polar": false, "nearest_neighbours_Å": {"As–O": 1.67, "Ca–O": 2.35, "Ba–O": 2.82}, "neighbours": {"Ba": "12 O (6 at 2.82 and 6 at 3.41 Å) and 2 As at 3.49 Å [6 more As at 4.21 Å]", "Ca": "8 O (7 at 2.35 to 2.60 and 1 at 3.02 Å)", "As1": "4 O (3 at 1.67 and 1 at 1.69 Å) and 1 Ba at 3.49 Å", "As2": "4 O (3 at 1.69 and 1 at 1.71 Å) [AsO₄ tetrahedron]", "O1": "6 Ca at 2.52 Å", "O2 and O3": "1 As at 1.69 to 1.71 Å and 3 Ca at 2.39 Å", "O4": "1 As at 1.69 Å, 2 Ca at 2.60 Å and 1 Ba at 2.82 Å", "O5": "1 As at 1.67 Å, 3 Ca (2 at 2.35 and 1 at 3.02 Å) and 1 Ba at 3.41 Å"}, "shortest_distances_of_other_pairs_Å": {"Ca–As": 3.21, "Ca–Ca": 3.34}, "lowest_mixture_of_other_formulas": [{"formula": "Ca3(AsO4)2", "space_group": "R3", "share_of_atoms": 0.774, "formation_energy_eV_per_atom": -2.496, "structure_is_from": "the Materials Project"}, {"formula": "Ba3(AsO4)2", "space_group": "R-3m", "share_of_atoms": 0.155, "formation_energy_eV_per_atom": -2.524, "structure_is_from": "the Materials Project"}, {"formula": "CaO", "space_group": "Fm-3m", "share_of_atoms": 0.071, "formation_energy_eV_per_atom": -3.219, "structure_is_from": "the Materials Project"}], "energy_above_that_mixture_meV_per_atom": -9}, "notes_on_the_results": {"notes": ["A learned potential took the relaxation's first steps, and DFT finished it. Its relaxation looked for no distortion of lower symmetry, except any that an order of spins or orbitals brings. A separate calculation of its harmonic phonons, in the same method, gave an imaginary mode. That may mean that the crystal would distort at 0 K. These values are for the structure as given.", "Through its 12 O, Ba shares faces with 2 As, edges with 12 Ca, and corners with 6 Ca and 6 As. Through its 8 O, Ca shares faces with 4 Ca, edges with 2 Ba, 2 Ca and 2 As, and corners with 1 Ba, 1 Ca and 3 As. Through its 4 O, As1 shares a face with 1 Ba, edges with 3 Ca, and corners with 6 Ca. Through its 4 O, As2 shares edges with 3 Ca, and corners with 3 Ba and 3 Ca.", "The relaxed crystal is itself among the listed phases, one built by analogy with a form of BaCa₆P₄O₁₇.", "No moments survive from a start with parallel spins.", "The band gap is direct, at Γ. The valence bands are as high at the zone-boundary point k = (0.5, 0, 0.5), to within 0.01 eV. Here k is in the reciprocal axes of the conventional cell."]}, "run_times": {"relaxation_and_ground_state": ["The learned potential PET-MAD, first guess at the structure, which DFT may not use (28 atoms): 11 s on 4 vCPUs (AMD EPYC).", "r²SCAN single point, 2 runs (28 atoms): 14 s (25 k-points, spin-polarised) and 23 s (108 k-points) on 4 vCPUs (AMD EPYC).", "r²SCAN relaxation (28 atoms, 25 k-points, 5 steps): 8 s on 16 vCPUs (AMD EPYC).", "r²SCAN single point with band energies, 2 runs (28 atoms, 25 k-points): 7 s (bands at 20 k-points) and 12 s (bands at 40 k-points) on 16 vCPUs (AMD EPYC).", "Together these used 10 vCPU-minutes."]}}